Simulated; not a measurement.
{"formula": "Ag3CoCl2F6", "space_group": "P-1", "property": "relaxed structure and formation energy", "method": {"name": "r²SCAN+U (U = 2.3 eV on Co)", "program": "dft", "known_error": "On oxides and halides with a U in our tests, it missed measured formation enthalpies by 0.03 eV per atom and volumes by 1% on average. Its competing phases and elements may have used any of our builds. Put on one zero, their energies agreed within 0.13 meV per atom in nine of ten, but about one magnetic run in fifty ended in another state."}, "notes": ["A learned potential took the relaxation's first steps, and DFT finished it. No distortion of lower symmetry was looked for, except any that an order of spins or orbitals brings, so the crystal may be unstable against one.", "The hull is built from a list of measured and predicted phases of these elements, in the same method. Most of those were relaxed by a learned potential and then loosely by DFT, which in a few left the potential's cell as it was.", "The energies of the metals with a U, and of O₂, F₂ and Cl₂, each have a shift that is fitted to measured formation enthalpies.", "In our tests on fluorides of Cr and Co, the method favoured the metal's higher valence by about 0.2 eV per metal atom, which bears on the energy above the hull.", "A label such as Ag1 counts that element's sites, in the structure's order.", "The formation energy is relative to fcc Ag, Co's fitted energy, Cl₂'s fitted energy and F₂'s fitted energy.", "Our list of phases has no other structure of this formula, so none was compared.", "Its gap is called direct or indirect in the zone of the magnetic cell, which is twice as large as the crystal's primitive cell and folds its bands.", "r²SCAN+U can choose the wrong magnetic order, or give one to a crystal that really has none."], "caution": "Some of these results are doubtful; see the notes after them.", "structure": {"cell": {"a": 4.909, "b": 6.321, "c": 6.786, "alpha": 64.66, "beta": 85.49, "gamma": 86.15}, "sites": [["Ag", "1a", 0, 0, 0], ["Ag", "1c", 0, 0.5, 0], ["Ag", "1f", 0.5, 0, 0.5], ["Co", "1g", 0, 0.5, 0.5], ["Cl", "2i", 0.3496, 0.1845, 0.1262], ["F", "2i", 0.1851, 0.6273, 0.6772], ["F", "2i", 0.2198, 0.1987, 0.6141], ["F", "2i", 0.2322, 0.6373, 0.2638]], "relaxed_in": "r²SCAN+U (U = 2.3 eV on Co)", "before_relaxation": {"source": "a calculated one from the Alexandria database", "space_group": "C2/m", "cell": {"a": 12.095, "b": 6.35, "c": 5.105, "beta": 92.41}, "sites": [["Ag", "2a", 0, 0, 0], ["Ag", "4f", 0.25, 0.25, 0.5], ["Co", "2d", 0, 0.5, 0.5], ["Cl", "4i", 0.1877, 0, 0.8297], ["F", "4i", 0.3743, 0, 0.2847], ["F", "8j", 0.0676, 0.2882, 0.307]]}}, "values": {"formation_energy_eV_per_atom": -1.361, "energy_above_hull_meV_per_atom": 36, "band_gap_eV": 0.21, "gap_is_direct": false, "least_direct_gap_eV": 0.27, "density_g_per_cm3": 4.97, "volume_Å3_per_atom": 15.8, "magnetic_order": "antiferromagnetic", "kind_of_order_is_decided_in_this_method": true, "net_moment_μB_per_formula_unit": 0.0, "dimensions_of_bonding": 3, "is_polar": false, "nearest_neighbours_Å": {"Co–F": 1.81, "Ag–F": 2.12, "Ag–Cl": 2.44}, "neighbours": {"Ag1": "4 F (2 at 2.49 and 2 at 2.55 Å), 2 Cl at 2.53 Å and 2 Ag at 3.16 Å", "Ag2": "4 F (2 at 2.13 and 2 at 2.65 Å, the nearest two 180° apart), 2 Cl at 2.44 Å and 2 Ag at 3.16 Å", "Ag3": "4 F (2 at 2.12 and 2 at 2.67 Å, the nearest two 180° apart) and 2 Cl at 2.45 Å [AgF₄Cl₂ octahedron, uneven bonds, angles 79 to 101°]", "Co": "6 F (2 at 1.81 and 4 at 2.00 Å) [CoF₆ octahedron, uneven bonds, angles 87 to 93°]", "Cl": "3 Ag (1 at 2.44, 1 at 2.45 and 1 at 2.53 Å)", "F1 and F2": "1 Co at 2.00 Å and 2 Ag (1 at 2.12 to 2.13 and 1 at 2.55 to 2.67 Å)", "F3": "1 Co at 1.81 Å and 2 Ag at 2.49 and 2.65 Å"}, "shortest_distances_of_other_pairs_Å": {"Ag–Co": 3.39}, "lowest_mixture_of_other_formulas": [{"formula": "AgF2", "space_group": "Pbca", "share_of_atoms": 0.3, "formation_energy_eV_per_atom": -1.342, "structure_is_from": "the Materials Project"}, {"formula": "AgCoF4", "space_group": "P2_1/c", "share_of_atoms": 0.3, "formation_energy_eV_per_atom": -1.86, "structure_is_by_analogy": true}, {"formula": "Ag3Cl5", "space_group": "C2/m", "share_of_atoms": 0.267, "formation_energy_eV_per_atom": -0.569, "structure_is_by_analogy": true}, {"formula": "CoF3", "space_group": "C2/c", "share_of_atoms": 0.133, "formation_energy_eV_per_atom": -2.131}], "energy_above_that_mixture_meV_per_atom": 36}, "notes_on_the_results": {"notes": ["The crystal's relaxation began in space group C2/m with 12 atoms in the primitive cell, and didn't keep that symmetry.", "Through their 2 Cl and 4 F, Ag1 and Ag2 each share edges with 2 Ag and 2 Co, and corners with 4 Ag (Ag–F/Cl–Ag 119 to 124°). Through its 2 Cl and 4 F, Ag3 shares corners with 8 Ag (Ag–F/Cl–Ag 119 to 124°) and 4 Co. Through its 6 F, Co shares edges with 4 Ag, and corners with 4 Ag.", "Occupations of the d shells' natural orbitals, out of 1 for each spin, with U = 2.3 eV on Co: Co, majority 1.00 × 3, 0.99, 0.98 and minority 1.00, 0.32, 0.17, 0.15, 0.12.", "The electrons with a U may settle in several states, and this is the lowest that a search found in this cell.", "The crystal has moments on Ag, which has no U, and in our tests on such compounds so narrow a gap in r²SCAN+U was typically a seventh of HSE06's."]}, "run_times": {"relaxation_and_ground_state": ["The learned potential PET-OMat, first guess at the structure, which DFT may not use (12 atoms): 11 s on 4 vCPUs (AMD EPYC).", "r²SCAN+U single point, 6 runs (12 atoms): from 33 s (120 k-points, light settings) to 93 s (48 k-points, spin-polarised) on 4 vCPUs (Intel Xeon), summing to 6.2 min.", "r²SCAN+U single point, 55 runs (spin-polarised): from 9 s (12 atoms, 96 k-points, light settings) to 3.0 min (24 atoms, 256 k-points) on 16 vCPUs, summing to 41 min.", "r²SCAN+U search for the lowest filling of the orbitals, 3 runs (spin-polarised, light settings): from 54 s (24 atoms, 8 k-points) to 11 min (12 atoms, 18 k-points) on 4 vCPUs (Intel Xeon), summing to 23 min.", "r²SCAN+U relaxation, 11 runs (spin-polarised): from 23 s (12 atoms, 240 k-points, 2 steps) to 5.0 min (24 atoms, 108 k-points, 8 steps) on 16 vCPUs, summing to 26 min.", "r²SCAN+U single point, 10 runs (spin-polarised, light settings): from 23 s (12 atoms, 96 k-points) to 7.8 min (24 atoms, 60 k-points) on 16 vCPUs (Intel Xeon), summing to 32 min.", "r²SCAN+U single point with band energies, 3 runs (24 atoms, 120 k-points, spin-polarised): from 47 s (bands at 30 k-points) to 2.3 min (bands at 202 k-points) on 16 vCPUs, summing to 4.0 min.", "Together these used 29 vCPU-hours."]}}